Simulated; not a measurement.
{"formula": "CoGa2F9", "space_group": "C2/m", "property": "Bader charges", "method": {"name": "r²SCAN+U (U = 2.3 eV on Co), with Bader's analysis of the density", "program": "our DFT code", "known_error": "In our tests on over 100 crystals, our DFT code's and VASP's mean charges of an element differed by 0.01 e in the median, and by about 0.3 e at most, in perchlorates, where our DFT code's match a calculation with all the electrons."}, "notes": ["Sites are numbered by element in the order of the structure's list, and are given only where an element's atoms differ by 0.05 e or more.", "A Bader charge is not an oxidation state: in a salt it's usually smaller, and in an alloy it also counts how the atoms share the space.", "Our own script averages the atoms' charges, and gives any maximum of the density on a bond between two like atoms of a non-metal or metalloid to those atoms.", "The remaining notes are on the crystal's structure and ground state.", "In our tests on five chlorides and bromides, the gap in r²SCAN with a U was up to 1.5 eV too narrow. We have tested no fluoride, whose gap may be several eV too narrow.", "r²SCAN+U can choose the wrong magnetic order, or give one to a crystal that really has none.", "With a U, an order of the d orbitals can distort a crystal far more than it really does."], "values": {"mean_charges_e": {"Co": 2.08, "Ga": 2.27, "F": -0.74}, "charges_of_unlike_sites_e": {"F1": -0.76, "F2": -0.76, "F3": -0.7, "F4": -0.74}, "mean_basin_volumes_Å3": {"Co": 7.1, "Ga": 6.3, "F": 14.6}}, "structure": {"cell": {"a": 9.239, "b": 5.349, "c": 6.539, "beta": 90.27}, "sites": [["Co", "2a", 0, 0, 0], ["Ga", "4i", 0.3324, 0, 0.3348], ["F", "2d", 0, 0.5, 0.5], ["F", "4f", 0.25, 0.25, 0.5], ["F", "4i", 0.1554, 0, 0.1797], ["F", "8j", 0.0939, 0.2539, 0.8373]], "relaxed_in": "r²SCAN+U (U = 2.3 eV on Co)", "starting_structure": "a calculated one, made by putting other elements into a structure from the Materials Project or the Crystallography Open Database and relaxing it with the learned potential PET-OMat"}, "ground_state": {"method": "r²SCAN+U", "program": "our DFT code", "energy_above_hull_meV_per_atom": 37, "magnetic_order": "antiferromagnetic"}, "notes_on_the_results": {"notes": ["The basins leave out 7% of the cell, where the density is under 0.001 electrons per bohr³.", "The remaining notes are on the crystal's structure and ground state.", "The crystal's relaxation began in space group P-3m1 with 12 atoms in the primitive cell, and didn't keep that symmetry."]}, "run_times": {"this_property": ["Our DFT code, r²SCAN+U single point with Bader charges (24 atoms, 120 k-points, spin-polarised): 42 s on 16 vCPUs (AMD EPYC)."]}}